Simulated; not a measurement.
{"formula": "CeFeGe3", "space_group": "I4mm", "property": "electric field gradients and quadrupole couplings", "method": {"name": "r²SCAN", "program": "dft", "known_error": "In our tests on 74 crystals, none a known magnet or with a U, 83 quadrupole couplings lay typically 10% from the measured ones, but small ones can be far off, and in four salts with nearly degenerate d orbitals Fe's Mössbauer splittings were mostly 1.6 to 3 times too large."}, "notes": ["The gradients are for atoms at rest. Vzz is the tensor's principal value of largest size. A coupling is the size of eQVzz/h, for the isotope's tabulated quadrupole moment Q (Stone, IAEA, INDC(NDS)-0833, 2021). A site's number counts its element's sites in the structure's order.", "Spin–orbit coupling is left out, which can move the gradients at and beside Ce. In our tests it moved some heavy elements' by next to nothing, and Bi's in Bi₂Se₃ by over half.", "The gradients are those of the magnetic state, whose order, uneven filling of the orbitals or slight distortion can give a site a gradient or an asymmetry that the structure's symmetry forbids. Where it makes a site's atoms differ, the largest is given. An NQR line leaves out the hyperfine field of that order, which would split it.", "The remaining notes are on the crystal's structure and ground state.", "r²SCAN leaves the 4f electron of trivalent Ce at the Fermi level, which can make an insulator a metal. A partly filled 4f shell has several states in r²SCAN, and a calculation can end in one that is up to 0.1 eV per atom above the lowest. r²SCAN puts the magnetic metals Cr, Fe and Co too low in energy beside many of their compounds, so one that has been made can seem unstable, most of all where that element is among its competing phases.", "r²SCAN can give a metal moments that are too large, or that the real one lacks, and can choose the wrong order."], "caution": "Some of these results are doubtful; see the notes after them.", "values": {"sites": {"Ce": {"Vzz_1e21_V_per_m2": null}, "Fe": {"Vzz_1e21_V_per_m2": -1.62, "asymmetry": 0.0}, "Ge1": {"Vzz_1e21_V_per_m2": -6.47, "asymmetry": 0.0, "Vzz_axis": "along c (towards a neighbouring Fe)", "isotope": "73Ge", "quadrupole_coupling_size_MHz": 30.6, "highest_NQR_line_MHz": 5.11}, "Ge2": {"Vzz_1e21_V_per_m2": 17.8, "asymmetry": 0.55, "Vzz_axis": "at right angles to c", "isotope": "73Ge", "quadrupole_coupling_size_MHz": 84.3, "highest_NQR_line_MHz": 13.7}}}, "structure": {"cell": {"a": 4.32, "c": 9.945}, "sites": [["Ce", "2a", 0, 0, 0], ["Fe", "2a", 0, 0, 0.3273], ["Ge", "2a", 0, 0, 0.5559], ["Ge", "4b", 0, 0.5, 0.2372]], "relaxed_in": "r²SCAN", "starting_structure": "a calculated one from the Materials Project"}, "ground_state": {"method": "r²SCAN", "program": "dft", "energy_above_hull_meV_per_atom": 18, "magnetic_order": "ferrimagnetic"}, "notes_on_the_results": {"notes": ["In 10²¹ V/m², Vzz comes out as +1.04 (asymmetry 0.00) at Ce. That isn't given as a value, since the f shell may be partly filled, and this calculation can't be relied on for which of its orbitals are filled.", "By Löwdin's projections, Ge1's p orbital along the axis of Vzz holds 0.98 electrons, and the two across it 0.92 each on average; Ge2's p orbital along the axis of Vzz holds 0.74 electrons, and the two across it 1.00 each on average. These counts move charge from anions to cations, so they compare only between sites with like neighbours, and to about 0.03 electron. In our tests such counts followed large changes of a gradient, but not always those of about 10%.", "At Fe, a coarser mesh of k-points may change the gradient by up to a quarter, or by 0.04 × 10²¹ V/m² where it is small."]}, "run_times": {"this_property": ["r²SCAN single point with electric field gradients (5 atoms, 4,500 k-points, spin-polarised): 3.1 min on 16 vCPUs (AMD EPYC).", "r²SCAN single point with electric field gradients (5 atoms, 2,025 k-points, spin-polarised): 3.9 min on 4 vCPUs (AMD EPYC).", "r²SCAN single point (5 atoms, 972 k-points, spin-polarised): 3.6 min on 4 vCPUs (AMD EPYC).", "Together these used 79 vCPU-minutes."]}}